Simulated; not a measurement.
{"formula": "SrNi2P4", "space_group": "Fddd", "property": "surface energy and work function", "of": {"face": "(0 0 1)", "termination": "half a plane of Sr, with 2 P at 1.07 Å beneath it as cut"}, "method": {"name": "r²SCAN on a slab", "program": "dft", "known_error": "In our r²SCAN tests, work functions were 0.2 eV too low on average and up to 0.7 (37 faces of 16 crystals), and five elements' mean surface energies within 21% of measurement; compounds' are untested."}, "notes": ["The surface stress is rough: in our test on one face of a metal, it went from 0.8 to 1.9 N/m with the mesh and the thickness.", "The cut leaves half of one plane on each side, and a face that ends in a whole plane can have very different values.", "The slab is bare and stoichiometric. A learned potential (PET-OMat) chose its cut and starting positions, from which r²SCAN relaxed it. A reconstruction may have been missed, and no other thickness was tried."], "structure": {"origin_choice": 2, "cell": {"a": 5.188, "b": 9.526, "c": 18.895}, "sites": [["Sr", "8a", 0.125, 0.125, 0.125], ["Ni", "16g", 0.125, 0.125, 0.505], ["P", "32h", 0.0646, 0.3176, 0.5681]], "relaxed_in": "r²SCAN", "starting_structure": "a calculated one from the Materials Project", "slab": {"atoms": 56, "thickness_A": 18.9, "surface_cell": {"a": 5.19, "b": 9.53, "gamma": 90.0}}}, "values": {"surface_energy_J_per_m2": 0.83, "work_function_eV": 3.16, "tensile_surface_stress_averaged_over_directions_N_per_m": -1.3, "outer_atoms_move_out_from_slab_middle_A": {"Sr": -0.57}}, "ground_state": {"method": "r²SCAN", "program": "dft", "energy_above_hull_meV_per_atom": 0, "magnetic_order": "none"}, "notes_on_the_results": {"notes": ["The cut breaks 16.2 Sr–P (3.12 to 3.14 Å) and 8.1 P–P (2.24 Å) bonds per nm², besides 16.2 Sr–P (3.60 to 3.82 Å) contacts, for the two new faces together.", "Another cut of this face gives 0.92 J/m², as the mean of its two sides."]}, "run_times": {"this_property": ["The learned potential PET-OMat, first guess at the structure, which DFT may not use (14 atoms): 9 s on 4 vCPUs (Intel Xeon).", "The learned potential PET-OMat, screening and relaxations of candidate slabs, 4 runs (at most 112 atoms): from 76 s (1 face) to 6.2 min (13 faces) on 16 vCPUs, summing to 11 min.", "r²SCAN relaxation in a fixed cell, 2 runs (28 k-points, cell with vacuum, 5 steps): 4 s (42 atoms) and 5 s (56 atoms) on one H100 GPU.", "r²SCAN relaxation in a fixed cell, 2 runs (cell with vacuum, 5 steps): 34 s (28 atoms, 49 k-points) and 55 s (42 atoms, 28 k-points) on 16 vCPUs (AMD EPYC).", "r²SCAN single point, 2 runs: 4 s (42 atoms, 60 k-points, cell with vacuum) and 5 s (28 atoms, 462 k-points) on one H100 GPU.", "r²SCAN single point, 6 runs: from 35 s (14 atoms, 900 k-points) to 1.9 min (42 atoms, 66 k-points, cell with vacuum) on 16 vCPUs (AMD EPYC), summing to 5.9 min.", "Together these used 4.9 vCPU-hours and 19 s of an H100.", "These runs were for 4 cuts of its faces together."]}}